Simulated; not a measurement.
{"formula": "Sr5Ge2N6", "space_group": "C2/c", "property": "point defect", "of": {"defect": "La on Sr's site", "site": ["Sr", "8f", 0.1553, 0.4122, 0.7155]}, "method": {"name": "r²SCAN supercell at one k-point, searched from several starting structures in PBEsol, corrected for its size, and set against HSE06's band edges", "program": "VASP 6.6.1, with our DFT code for the band edges and the permittivity, and pydefect 0.10.1 for the correction", "known_error": "Twenty donors' levels were 0.15 eV from measured ones on average, but the seven deeper than 0.1 eV were 0.4 off and the worst 1.4; formation energies were 0.5 eV off for Schottky and Frenkel pairs, nearly all in halides, and a like calculation of neutral oxygen vacancies was 0.8 eV off."}, "notes": ["Charges from +1 to −1 were calculated, in a supercell of 78 atoms whose images lie 10.4 Å apart. There, at one mean-value k-point, away from Γ, VASP relaxed twelve defect structures with PBEsol, and then, with r²SCAN, the best at each charge that the defect held. A relaxation stops, often at its first step in the second functional, once it is predicted to gain under 4 meV more in the first or 8 meV in the second, and that gain is counted. One that runs out of steps may have up to 50 meV left. The size correction (after Kumagai and Oba) uses a static permittivity of 17 to 37 by axis. Of three sites it is on the one that is lowest at a charge of +1, by 0.12 and 0.27 eV in PBEsol. Its other charges were started only there, and on another site its levels may differ.", "The remaining notes are on the crystal's structure and ground state.", "The gap in r²SCAN is typically 20 to 30% too narrow, by our tests."], "caution": "Some of these results are doubtful; see the notes after them.", "structure": {"cell": {"a": 10.381, "b": 6.556, "c": 13.561, "beta": 100.17}, "sites": [["Sr", "4e", 0, 0.1215, 0.25], ["Sr", "8f", 0.0581, 0.2344, 0.9968], ["Sr", "8f", 0.1553, 0.4122, 0.7155], ["Ge", "8f", 0.223, 0.3746, 0.4239], ["N", "8f", 0.0564, 0.4613, 0.373], ["N", "8f", 0.1484, 0.0435, 0.6483], ["N", "8f", 0.2169, 0.0744, 0.4364]], "relaxed_in": "r²SCAN", "starting_structure": "a calculated one from the Materials Project"}, "values": {"host_band_gap_eV": 2.51, "stable_charges": [1, 0], "transition_levels": [{"charges": "+1/0", "above_valence_band_eV": 2.5, "below_conduction_band_eV": 0.01, "kind": "shallow donor"}], "formation_energy_with_fermi_level_at_valence_band_top_eV": {"+1": -1.27, "0": 1.23}, "formation_energy_with_fermi_level_in_mid_gap_eV": -0.02, "growth_for_these_energies": {"chemical_potentials_from_elements_at_0_K_eV": {"La": -2.3, "Sr": -0.76}, "in_equilibrium_with": ["solid Sr₂GeN₂ from the Materials Project", "solid LaN from our own calculations", "solid Sr₃GeN₃ from OQMD"]}}, "ground_state": {"method": "r²SCAN", "program": "our DFT code", "energy_above_hull_meV_per_atom": 0, "magnetic_order": "none"}, "notes_on_the_results": {"notes": ["Aligned by the mean electrostatic potential, HSE06's valence-band top lies 0.54 eV below r²SCAN's, and its conduction-band bottom 0.09 eV above r²SCAN's, whose gap is 1.87 eV with the supercell's settings. Unless it is said below, a deep level stays put while those edges move, so its depth changes by that edge's shift.", "The level (+1/0) is shallow: no deeper state of its electron was found by a search that began in PBEsol, and a hydrogen-like model with a calculated band mass of 0.31 free-electron masses binds it by under 0.01 eV.", "At a charge of +1, it has 5 N at 2.35 to 2.59 Å, where Sr had 5 N at 2.46 to 2.66 Å.", "By these energies the crystal can't form from N₂ at 1000 K and 1 bar (−1.03 eV for N), so the growth that needs the least of that gas is taken, whether or not it is the best.", "Where La has a partly filled d or f shell, its levels are less sure, since r²SCAN misplaces such a shell. At a charge of −1 the extra electrons spread widely from each of the search's usual starting structures that settled in PBEsol, whose conduction band lies too low. So four distorted starting structures were relaxed again at a k-point where that band lies 0.55 eV higher. None gave a settled structure with those electrons localised in the gap. A DX centre isn't ruled out.", "With the Fermi level less than 1.27 eV above the valence-band top its energy is below zero, so it would form until it had pushed the Fermi level back.", "Only the nearest neighbours are listed, so longer bonds may be left out. HSE06 often makes so wide a gap too narrow, by a few tenths of an eV or, in the widest, by over 2 eV, so levels may lie further from one edge or both than is given, and one just inside the true gap may be missed. The edges' error also passes into the formation energies of charged states, and of those with a shallow or localised carrier."]}, "run_times": {"this_property": ["Our DFT code, r²SCAN single point (26 atoms, 24 k-points): 23 s on 4 vCPUs (AMD EPYC).", "Our DFT code, HSE06 single point with band energies (26 atoms, 30 k-points, bands at 3 k-points): 4.0 min on 16 vCPUs (AMD EPYC).", "Our DFT code, r²SCAN single point with band energies (26 atoms, 50 k-points, bands at 4 k-points): 26 s on 16 vCPUs (Intel Xeon).", "Our DFT code, r²SCAN DFPT Γ-point phonons, permittivity and Born charges with their ground state (26 atoms, 32 k-points, further k-points of its own for the field's response): 2.4 min on 16 vCPUs (AMD EPYC).", "Our DFT code, r²SCAN DFPT Γ-point phonons with their ground state (26 atoms, 147 k-points): 4.1 min on 16 vCPUs (AMD EPYC).", "pydefect, finite-size charge corrections, 11 runs: 3 to 4 s each on 4 vCPUs (AMD EPYC), summing to 34 s.", "Its runs, timed or not, include those on the perfect crystal, and any on an element, but not those behind its hull of competing phases."]}}